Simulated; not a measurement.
{"formula": "NaLi2BO3", "space_group": "P2_1/c", "property": "band gap", "method": {"name": "HSE06, without phonons or spin–orbit coupling, but for the values that name the coupling", "program": "dft", "known_error": "In our tests on crystals other than halides to which it gave 4 to 6 eV, HSE06 missed 14 measured band gaps by 0.4 eV on average, nearly always too narrow, and 28 edges of absorption by as much, either way."}, "notes": ["HSE06's band edges were sought on its k-mesh, at points where the ground state's bands lie at or near their edges, and where its own levels pointed to a narrower gap. So a place that symmetry doesn't fix is usually taken from those bands, and is only rough.", "Coordinates of k are in the reciprocal axes of the conventional cell."], "values": {"band_gap_eV": 5.9, "gap_type": "indirect", "valence_top_at": "near k = (0.22, 0, −0.44)", "conduction_bottom_at": "Γ", "least_direct_gap_eV": 5.93, "least_direct_gap_at": "Γ", "band_gap_with_spin_orbit_eV": 5.9}, "structure": {"cell": {"a": 4.898, "b": 12.005, "c": 9.538, "beta": 105.84}, "sites": [["Na", "4e", 0.028, 0.1961, 0.3222], ["Na", "4e", 0.3495, 0.6213, 0.6132], ["Li", "4e", 0.185, 0.148, 0.058], ["Li", "4e", 0.223, 0.1534, 0.6432], ["Li", "4e", 0.2414, 0.5038, 0.9803], ["Li", "4e", 0.4773, 0.6023, 0.2027], ["B", "4e", 0.0452, 0.0228, 0.7804], ["B", "4e", 0.3612, 0.7111, 0.9232], ["O", "4e", 0.1072, 0.7412, 0.9474], ["O", "4e", 0.1378, 0.5077, 0.1595], ["O", "4e", 0.1753, 0.0352, 0.1916], ["O", "4e", 0.1653, 0.1154, 0.8585], ["O", "4e", 0.4661, 0.7353, 0.3195], ["O", "4e", 0.4758, 0.1261, 0.4962]], "relaxed_in": "r²SCAN", "starting_structure": "a measured one from the Crystallography Open Database"}, "ground_state": {"method": "r²SCAN", "program": "dft", "energy_above_hull_meV_per_atom": 0, "band_gap_eV": 4.76, "magnetic_order": "none"}, "notes_on_the_results": {"notes": ["Spin–orbit coupling doesn't change the gap in r²SCAN on this structure, and so is taken not to change HSE06's."]}, "run_times": {"this_property": ["HSE06 single point with band energies (56 atoms, 12 k-points, bands at 8 k-points): 49 s on 16 vCPUs (AMD EPYC).", "r²SCAN+SOC single point with band energies (56 atoms, 16 k-points, with a search for the band edges over many further k-points): 35 s on 16 vCPUs (AMD EPYC).", "Together these used 22 vCPU-minutes.", "Of these, the runs added for a study of the band edges with spin–orbit coupling (methods run: r²SCAN+SOC) used 9.3 vCPU-minutes.", "A calculation may also rest on runs that weren't added for it."]}}